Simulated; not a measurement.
{"formula": "AgBiGe2S6", "space_group": "C2/c", "property": "refractive index and optical absorption", "method": {"name": "r²SCAN by independent particles, moved to HSE06's gap, without excitons, local fields, phonons or spin–orbit coupling", "program": "dft", "known_error": "In our tests on 54 crystals with direct gaps over 1.2 eV, it missed the refractive index measured below the gap by 3% on average, while Abbe numbers were about a quarter too high, and absorption near the edge was often only half the measured."}, "notes": ["If p, d or f levels of Bi form a band edge, spin–orbit coupling mixes them, which can brighten a weak or forbidden transition, though not one that parity forbids, and can shrink the spread between polarisations.", "The onsets share the error of HSE06's gap. In our tests on 56 compounds of Tl, Pb or Bi, HSE06 without spin–orbit coupling missed the measured gap by 0.5 eV on average, and was usually too wide.", "Coordinates of k are in the reciprocal axes of the conventional cell.", "The remaining notes are on the crystal's structure and ground state.", "r²SCAN puts Cu's and Ag's filled d levels too high, so such a compound's gap is typically 0.6 to 1.1 eV too narrow, and can close.", "With spin–orbit coupling a gap in r²SCAN is usually too narrow, so it needn't be nearer the real one than the gap without."], "caution": "Some of these results are doubtful; see the notes after them.", "structure": {"cell": {"a": 12.737, "b": 11.858, "c": 6.529, "beta": 106.1}, "sites": [["Ag", "4e", 0, 0.1981, 0.25], ["Bi", "4e", 0, 0.6232, 0.25], ["Ge", "8f", 0.2024, 0.0771, 0.7621], ["S", "8f", 0.1178, 0.4195, 0.1737], ["S", "8f", 0.135, 0.0698, 0.046], ["S", "8f", 0.1361, 0.2366, 0.6006]], "relaxed_in": "r²SCAN", "starting_structure": "a calculated one from the Alexandria database"}, "values": {"refractive_index_at_long_wavelengths": 2.79, "electronic_permittivity": 7.79, "refractive_index_at_589_nm": 3.27, "refractive_index_at_589_nm_by_polarisation": {"at 47° from c": 3.14, "along b": 3.32, "at 31° from a": 3.34}, "birefringence_at_long_wavelengths": 0.107, "birefringence_at_589_nm": 0.198, "abbe_number": null, "onset_of_direct_absorption_at_1_per_μm_eV": 2.15, "onset_above_band_gap_eV": 0.25, "onset_of_direct_absorption_at_10_per_μm_eV": 2.55, "direct_absorption_at_589_nm_per_μm": 0.42, "efficiency_of_an_ideal_solar_cell_0.5_μm_thick_by_direct_absorption_percent": 17.7}, "ground_state": {"method": "r²SCAN", "program": "dft", "energy_above_hull_meV_per_atom": 53, "magnetic_order": "none"}, "notes_on_the_results": {"notes": ["Every transition is moved up by 0.51 eV, which makes the least direct gap 1.94 eV, as in HSE06. The band gap in HSE06 is 1.90 eV, and without phonons nothing is absorbed between the two.", "The transition across r²SCAN's least direct gap, at the zone-boundary point k = (1, 0, 0), is forbidden or nearly so: its Kane energy 2|p|²/m is under 0.01 eV. The first transition at that point whose mean Kane energy is 1 eV or more lies 1.13 eV higher.", "Some polarisation reaches 1 per μm at 2.11 eV, and at 2.26 eV all of them do, a spread of 0.15 eV. The first polarisation lies along b and the last at 20° from c, 90° apart.", "Up to 9 eV, the mean ε₂, smoothed by 0.1 eV, has a peak of 10 at 4.5 eV.", "Light of 589 nm lies above the direct gap, so the index there is the real part of a complex one, which we haven't tested and which can change fast with the wavelength. The mean index rises by 0.3235 from 656 to 486 nm, for an Abbe number of 7.0, which doesn't count, since the crystal absorbs at or near those wavelengths.", "Sunlight (AM1.5G) offers 17.0 mA/cm² above the band gap of 1.90 eV, of which a film 500 nm thick on a mirror, with no reflection at its front, absorbs 12.1. With only the radiative loss of a perfect absorber with that gap, a film's efficiency would be 17.7%.", "Spin–orbit coupling, which is left out, narrows the least direct gap by 0.26 eV, and may move the onsets by as much. The absorption at 589 nm could then be much stronger."]}, "run_times": {"this_property": ["HSE06 single point with band energies (20 atoms, 36 k-points, bands at 6 k-points): 30 s on 32 vCPUs (AMD EPYC).", "r²SCAN single point with independent-particle optics (20 atoms, 40 k-points, 20-point k-mesh for the optics, 186 bands, k·p interpolation between the k-points): 2.1 min on 4 vCPUs (Intel Xeon).", "r²SCAN single point with independent-particle optics (20 atoms, 40 k-points, 1 k-point for the optics, 30 empty bands): 28 s on 4 vCPUs (AMD EPYC).", "Together these used 26 vCPU-minutes."]}}